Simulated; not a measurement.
{"formula": "CH7CuN9", "space_group": "C2/c", "property": "band gap", "method": {"name": "HSE06, without phonons or spin–orbit coupling", "program": "dft", "known_error": "In our tests on 44 magnetic insulators of 3d metals, HSE06 missed the measured gap, mostly an edge of absorption, by 0.7 eV on average, and was usually too wide."}, "notes": ["Excitations within a partly filled d shell can absorb light far below this gap.", "Coordinates of k are in the reciprocal axes of the conventional cell.", "The remaining notes are on the crystal's structure and ground state.", "r²SCAN makes azides too stable beside N₂. So an azide can seem stable though the real one would release energy by giving off N₂.", "r²SCAN+rVV10 can choose the wrong magnetic order, or give one to a crystal that really has none."], "values": {"band_gap_eV": 3.2, "gap_type": "indirect", "valence_top_at": "Γ", "conduction_bottom_at": "zone-boundary point k = (1, 0, 0)", "least_direct_gap_eV": 3.3, "least_direct_gap_at": "Γ", "sizes_of_the_largest_moments_within_atomic_spheres_μB": {"Cu": 0.74}}, "structure": {"cell": {"a": 11.586, "b": 5.663, "c": 10.769, "beta": 114.98}, "sites": [["Cu", "4c", 0.25, 0.25, 0], ["C", "4e", 0, 0.7717, 0.25], ["N", "4a", 0, 0, 0], ["N", "8f", 0.0544, 0.4125, 0.3036], ["N", "8f", 0.0913, 0.3629, 0.8392], ["N", "8f", 0.1111, -0.0008, 0.0646], ["N", "8f", 0.2379, 0.4847, 0.6167], ["H", "4e", 0, 0.9619, 0.25], ["H", "8f", 0.1535, 0.3965, 0.5765], ["H", "8f", 0.1949, 0.1415, 0.3715], ["H", "8f", 0.2548, 0.463, 0.2135]], "relaxed_in": "r²SCAN+rVV10", "starting_structure": "a measured one from the Crystallography Open Database"}, "ground_state": {"method": "r²SCAN+rVV10", "program": "dft", "energy_above_hull_meV_per_atom": 209, "band_gap_eV": 1.15, "magnetic_order": "antiferromagnetic"}, "run_times": {"this_property": ["HSE06 single point with band energies (36 atoms, 24 k-points, bands at 6 k-points, spin-polarised): 56 s on 16 vCPUs (AMD EPYC)."]}}